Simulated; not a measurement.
{"formula": "Fr5HF4", "space_group": "I4/m", "property": "electric field gradients and quadrupole couplings", "method": {"name": "r²SCAN+rVV10", "program": "dft", "known_error": "In our tests on 74 crystals, 83 quadrupole couplings of various elements lay typically 10% from the measured ones, and within 25% four times in five, though small ones can be far off."}, "notes": ["The gradients are for atoms at rest. Vzz is the tensor's principal value of largest size. A coupling is the size of eQVzz/h, for the isotope's tabulated quadrupole moment Q (Stone, IAEA, INDC(NDS)-0833, 2021). A site's number counts its element's sites in the structure's order.", "We haven't compared a gradient at Fr1 and Fr2 with measurement, so the known error doesn't cover it.", "Our tests had no ²H.", "The values leave out spin–orbit coupling.", "The remaining notes are on the crystal's structure and ground state.", "Nearly all the compounds of Fr from which the hull is built are copies of like elements' compounds, so a missing competing phase is likelier than usual.", "The gap in r²SCAN+rVV10 is typically 20 to 30% too narrow, by our tests."], "caution": "Some of these results are doubtful; see the notes after them.", "structure": {"cell": {"a": 9.706, "c": 6.138}, "sites": [["Fr", "2a", 0, 0, 0], ["Fr", "8h", 0.194, 0.3966, 0], ["H", "2b", 0, 0, 0.5], ["F", "8h", 0.1031, 0.7004, 0]], "relaxed_in": "r²SCAN+rVV10", "starting_structure": "a guess, made by putting other elements into another crystal's structure, with its cell estimated from like compounds, by learned potentials and a fit to DFT's volumes"}, "values": {"sites": {"Fr1": {"Vzz_1e21_V_per_m2": 0.023, "asymmetry": 0.0}, "Fr2": {"Vzz_1e21_V_per_m2": -1.71, "asymmetry": 0.82}, "H": {"Vzz_1e21_V_per_m2": 0.013, "asymmetry": 0.0, "Vzz_axis": "along c (towards a neighbouring Fr)", "isotope": "2H", "quadrupole_coupling_size_MHz": 0.0009, "highest_NQR_line_MHz": 0.0007}, "F": {"Vzz_1e21_V_per_m2": -0.181, "asymmetry": 0.07}}}, "ground_state": {"method": "r²SCAN+rVV10", "program": "dft", "energy_above_hull_meV_per_atom": 1, "magnetic_order": "none"}, "notes_on_the_results": {"notes": ["Where the asymmetry is near 1, Vzz's sign and axis say little."]}, "run_times": {"this_property": ["r²SCAN+rVV10 single point with electric field gradients (10 atoms, 160 k-points): 64 s on 4 vCPUs (Intel Xeon)."]}}